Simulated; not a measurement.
{"formula": "LiScAs2O7", "space_group": "C2", "property": "large polarons", "method": {"name": "r²SCAN, by Fröhlich's model and Feynman's solution of it, from the band masses, the Born charges and the vibrations at Γ", "program": "dft", "known_error": "In our tests on six simple semiconductors and halides, the electrons' coupling lay within 20% of the value that follows from measurements in five (listed by Devreese, arXiv:cond-mat/0004497) and was half of it in CuCl (whose measured phonon we took from memory), and holes, edges of d or f bands and compounds of Pb, Bi or Po weren't tested."}, "notes": ["The remaining notes are on the crystal's structure and ground state.", "The gap in r²SCAN is typically 20 to 30% too narrow, by our tests."], "caution": "Some of these results are doubtful; see the notes after them.", "values": {"electron_frohlich_coupling": null, "electron_polaron_binding_meV": null, "electron_polaron_mass_m_e": null, "hole_frohlich_coupling": null, "hole_polaron_binding_meV": null, "hole_polaron_mass_m_e": null, "mean_longitudinal_polar_phonon_meV": null}, "structure": {"cell": {"a": 6.794, "b": 8.557, "c": 4.857, "beta": 103.97}, "sites": [["Li", "2a", 0, 0, 0], ["Sc", "2a", 0, 0.3798, 0], ["As", "4c", 0.2161, 0.7141, 0.409], ["O", "2b", 0, 0.7861, 0.5], ["O", "4c", 0.1116, 0.1957, 0.2814], ["O", "4c", 0.1755, 0.5415, 0.2506], ["O", "4c", 0.2475, 0.857, 0.1872]], "relaxed_in": "r²SCAN", "starting_structure": "a calculated one from the Materials Project"}, "ground_state": {"method": "r²SCAN", "program": "dft", "energy_above_hull_meV_per_atom": 0, "magnetic_order": "none"}, "notes_on_the_results": {"notes": ["A vibration at Γ is imaginary, at 44i cm⁻¹, so the crystal would distort. That vibration's kinetic energy is 50% Li and 48% O. The model can't be solved with that vibration. ε∞, which doesn't depend on the vibrations, is 3.21."]}, "run_times": {"this_property": ["r²SCAN DFPT Γ-point phonons, permittivity and Born charges with their ground state (11 atoms, 75 k-points, further k-points of its own for the field's response): 24 s on 16 vCPUs (AMD EPYC).", "r²SCAN single point with band energies, 4 runs (11 atoms, 75 k-points): from 10 s (bands at 5 k-points) to 26 s (bands at 105 k-points) on 4 vCPUs (AMD EPYC), summing to 70 s.", "Together these used 11 vCPU-minutes."]}}